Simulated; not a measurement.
{"formula": "BaNi2(AsO4)2", "space_group": "R-3", "property": "band gap", "method": {"name": "HSE06, without phonons or spin–orbit coupling", "program": "dft", "known_error": "In our tests on 44 magnetic insulators of 3d metals, HSE06 missed the measured gap, mostly an edge of absorption, by 0.7 eV on average, and was usually too wide."}, "notes": ["Whether the gap is direct is judged in the zone of the magnetic cell, which is twice as large as the crystal's primitive cell and folds its bands.", "Excitations within a partly filled d shell can absorb light far below this gap.", "The remaining notes are on the crystal's structure and ground state.", "r²SCAN+U can choose the wrong magnetic order, or give one to a crystal that really has none."], "values": {"band_gap_eV": 4.89, "gap_type": "direct", "least_direct_gap_eV": 4.89, "sizes_of_the_largest_moments_within_atomic_spheres_μB": {"Ni": 1.72}}, "measured": ["Measured: ordered moment 2 μB (for Ni, 4.2 K, neutron diffraction)."], "structure": {"cell": {"a": 4.961, "c": 23.681}, "sites": [["Ba", "3a", 0, 0, 0], ["Ni", "6c", 0, 0, 0.1688], ["As", "6c", 0, 0, 0.4268], ["O", "6c", 0, 0, 0.3566], ["O", "18f", 0.0099, 0.3341, 0.1157]], "relaxed_in": "r²SCAN+U (U = 2.4 eV on Ni)", "starting_structure": "a measured one from the Crystallography Open Database"}, "ground_state": {"method": "r²SCAN+U", "program": "dft", "energy_above_hull_meV_per_atom": 0, "band_gap_eV": 3.78, "magnetic_order": "antiferromagnetic"}, "run_times": {"this_property": ["HSE06 single point with band energies (26 atoms, 16 k-points, bands at 1 k-point, spin-polarised): 3.1 min on 16 vCPUs (AMD EPYC)."]}}